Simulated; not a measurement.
{"material": "amorphous SiO₂/largely crystalline HfO₂ with an oxide layer of 50% Y and 50% Zr", "family": "dipole layers between amorphous silica and largely crystalline hafnia", "design": {"dopant": "Y", "codopant": "Zr", "share": 50}, "added_cations_1e14_per_cm2": {"Y": 3.63, "Zr": 3.63}, "method": "Learned potentials made this structure. NEP89 quenched the two films, and PET-MAD relaxed them, and then, with every mass set to 25 u, melted the middle of the stack at 5000 K, held it at 3200 K for 4.5 ps, cooled it to 1400 K in 9 ps and then to 100 K, and relaxed it. r²SCAN at 500 eV (PAW, Γ point, dipole correction) then relaxed it for up to 12 steps, towards 0.12 eV/Å. Atoms tagged 0 stayed where the potentials put them, and those tagged 2 moved as one body. The undoped stacks' and crystalline oxides' values were calculated beforehand in the DFT code, with the same PAW files. A threshold shift is the vacuum step of a blank, which is the same stack with a layer of HfO₂, less this stack's.", "check_against_measurements": "This method missed its check: for six elements, differences between mean shifts were 0.32 V off, where 0.25 was allowed and predicting no change gives 0.44. That supports a large change's direction, and not its size. The other quantities are unchecked. Measured with Y alone, in other stacks: −0.14 V for 0.1 nm of its oxide, and −0.22 V for 0.7 nm (Zheng et al., IEEE Transactions on Electron Devices, 2022). No measured shift was compared for Zr.", "limits": "There is no silicon channel, gate metal or fixed charge, and the layer was put at the interface by hand. The potentials have no explicit long-range electrostatics. PET-MAD's energies favour large dipoles more than r²SCAN's do, so it probably exaggerates differences between layers. The slab's free faces can set its gap. The melt's height is fixed by an assumed volume for each oxide, which the added thickness mostly repeats.", "note": "This is one small glass. Its step scatters from glass to glass by 0.6 to 1.2 V, depending on the layer, so only the mean of many is a prediction. A state's shares are as the DFT code divides it among the atoms, and another division would give other shares.", "zero_of_the_shifts": "The blank only adds HfO₂ to HfO₂, which should shift nothing, yet its vacuum step lies 0.26 ± 0.05 V from that of the stack with no layer, for an unknown cause. So the zero of these shifts is unsure by about that much, and those from the blank were mostly more negative than the measured ones.", "threshold_shift_of_all_cells_V": {"mean": -0.286, "standard_error": 0.068, "cells": 128, "mean_from_the_stack_with_no_layer": -0.021}, "r2SCAN": {"vacuum_step_hafnia_less_silica_eV": -1.269, "slab_gap_eV": 4.49, "highest_filled_state_shares": {"Si": 0.0, "O": 0.95, "Hf": 0.04, "Y": 0.0, "Zr": 0.0}, "lowest_empty_state_shares": {"Si": 0.0, "O": 0.36, "Hf": 0.15, "Y": 0.02, "Zr": 0.47}, "threshold_shift_V": -0.753, "largest_force_left_eV_per_angstrom": 0.891, "dopants": {"Y": {"effective_coordination_number": 5.31, "oxygen_bond_angstrom": 2.277, "share_of_its_oxygens_on_Si": 0.39, "share_of_its_oxygens_on_Hf": 0.39}, "Zr": {"effective_coordination_number": 5.36, "oxygen_bond_angstrom": 2.099, "share_of_its_oxygens_on_Si": 0.17, "share_of_its_oxygens_on_Hf": 0.61}}, "Si_O_Si_bridges": 42, "oxygens_on_one_Si": 11, "O_O_bonds": 0}, "structure_from_the_learned_potentials": {"cell_angstrom": [10.5, 10.5, 29.0], "elements": "Si O Si O Si O Si Si O O O Si O Si O O O Si O O O O Si O Si O O O O Si O O O O O O Si Si Si Si Si O O O O O Si O O O O O O O O O Si O O O Si Si O O O Si O Si O O Si Si O O Hf Hf O O Hf O Hf O O O O Hf Hf O Hf O Hf O O Hf O O O O O Hf O Hf O O O O Hf O O O O Hf O O Hf O O Hf Hf O O Hf O Hf Hf O Hf O O O Hf O O O Hf O O O O O O Hf Hf O Y Y O O O O O O Y Zr Zr Y O Zr O O O O O O Zr O", "tags": "0101000011111101111111011001100100101110100001111000001000010100110100101212211221211221122211122111212111112212111122111222121212212212221212221111111111111111111111", "positions_angstrom": [[3.743, 9.258, 7.146], [5.569, 3.524, 10.592], [0.996, 9.025, 6.304], [3.755, 1.701, 10.865], [5.669, 6.847, 7.312], [3.729, 0.395, 7.359], [1.188, 6.043, 5.985], [9.689, 3.949, 5.753], [9.548, 9.458, 12.05], [3.446, 7.709, 12.093], [7.754, 6.614, 13.482], [8.677, 1.581, 9.184], [1.329, 8.312, 10.529], [1.629, 4.516, 10.666], [6.398, 7.084, 8.737], [6.914, 9.722, 11.294], [3.507, 10.218, 12.187], [8.17, 6.062, 14.958], [0.264, 4.483, 9.739], [9.194, 0.536, 10.414], [5.427, 6.13, 12.489], [1.27, 4.076, 12.171], [3.985, 4.706, 6.106], [9.498, 1.392, 13.194], [2.63, 0.548, 11.189], [5.349, 4.508, 5.18], [6.988, 3.467, 7.014], [8.19, 2.798, 10.17], [5.473, 8.518, 13.734], [10.188, 5.199, 8.419], [9.614, 4.097, 7.381], [1.131, 0.902, 11.934], [8.946, 6.193, 8.704], [3.477, 3.138, 6.345], [2.242, 5.996, 10.615], [4.702, 2.614, 8.426], [7.008, 5.95, 12.248], [8.396, 9.489, 10.872], [4.203, 2.941, 9.928], [4.295, 1.884, 7.042], [6.978, 3.099, 11.314], [2.595, 9.152, 5.996], [4.532, 5.652, 7.356], [8.241, 4.316, 5.048], [0.747, 9.041, 7.915], [2.813, 3.745, 9.842], [1.988, 7.241, 11.596], [8.545, 8.589, 9.551], [1.058, 6.797, 12.836], [8.18, 1.117, 6.01], [0.695, 7.567, 5.638], [9.844, 1.242, 8.019], [0.072, 10.287, 5.816], [0.232, 5.026, 5.167], [2.047, 0.095, 9.732], [2.716, 5.594, 5.581], [6.854, 4.629, 5.863], [5.634, 1.477, 6.229], [7.288, 1.22, 8.421], [6.748, 1.977, 12.45], [9.772, 1.103, 6.368], [10.046, 0.525, 11.974], [5.046, 8.304, 6.809], [3.22, 8.6, 8.539], [7.579, 6.707, 10.954], [7.852, 7.106, 9.438], [6.85, 6.189, 6.372], [1.795, 9.084, 9.186], [0.929, 5.877, 7.596], [10.278, 2.436, 5.569], [4.508, 7.274, 13.222], [7.044, 1.832, 6.924], [4.126, 10.153, 18.316], [3.044, 3.083, 21.939], [5.629, 1.252, 17.81], [1.795, 6.575, 23.526], [5.898, 4.83, 23.949], [1.648, 4.73, 20.196], [2.895, 10.2, 19.902], [0.648, 4.826, 23.952], [1.795, 3.078, 23.526], [4.104, 1.358, 20.384], [8.293, 3.077, 21.94], [1.682, 3.393, 18.005], [9.445, 1.294, 20.294], [9.707, 8.326, 22.421], [7.045, 3.078, 23.526], [4.117, 6.725, 18.22], [3.009, 3.086, 19.807], [0.651, 8.326, 23.946], [4.457, 8.33, 22.421], [5.572, 10.079, 22.136], [1.712, 1.109, 16.706], [0.879, 5.14, 13.957], [4.145, 4.816, 20.274], [0.65, 1.328, 23.948], [8.292, 6.581, 21.939], [1.656, 1.198, 19.445], [4.67, 8.474, 16.352], [5.402, 8.349, 18.514], [3.091, 4.831, 23.898], [8.009, 6.594, 19.664], [0.321, 6.574, 22.136], [9.553, 6.52, 18.332], [4.236, 8.297, 20.276], [9.564, 3.149, 18.354], [8.331, 10.079, 19.777], [9.479, 8.314, 20.204], [0.323, 3.078, 22.135], [3.042, 10.077, 21.938], [7.084, 4.614, 19.391], [9.708, 4.826, 22.422], [1.573, 6.384, 18.295], [7.155, 5.005, 15.636], [0.135, 1.439, 17.93], [3.941, 4.762, 16.402], [8.342, 1.331, 23.897], [1.794, 10.076, 23.523], [0.361, 8.164, 18.425], [8.081, 7.538, 15.715], [3.71, 6.708, 14.486], [9.708, 1.328, 22.422], [5.9, 1.328, 23.951], [7.044, 6.579, 23.524], [8.185, 3.015, 19.847], [3.092, 8.328, 23.896], [2.942, 6.479, 19.855], [3.092, 1.33, 23.891], [6.61, 9.843, 17.445], [8.339, 4.829, 23.894], [4.457, 4.829, 22.422], [9.684, 1.574, 16.045], [8.343, 8.328, 23.898], [8.292, 10.08, 21.94], [0.292, 4.828, 18.758], [5.571, 3.078, 22.137], [3.042, 6.578, 21.939], [5.9, 8.331, 23.948], [9.821, 10.045, 18.256], [0.319, 10.077, 22.136], [6.728, 2.511, 16.787], [4.46, 1.328, 22.42], [7.046, 10.078, 23.527], [5.571, 6.58, 22.134], [0.842, 1.353, 14.55], [7.87, 2.094, 14.912], [4.369, 2.874, 18.263], [1.404, 5.869, 15.706], [7.04, 1.315, 19.379], [1.798, 3.289, 14.834], [6.7, 6.806, 18.111], [6.975, 8.537, 19.87], [5.57, 0.072, 12.687], [3.069, 10.039, 16.19], [6.593, 8.884, 15.543], [5.948, 4.759, 17.432], [9.529, 5.187, 14.633], [3.023, 6.678, 16.362], [6.865, 0.148, 14.672], [7.476, 4.409, 12.12], [1.805, 8.603, 16.988], [1.707, 8.48, 19.827], [4.265, 1.314, 16.127], [9.436, 4.841, 20.321], [3.013, 2.997, 16.452], [2.215, 10.21, 14.528]]}, "structure_after_r2SCAN": {"cell_angstrom": [10.5, 10.5, 29.0], "elements": "Si O Si O Si O Si Si O O O Si O Si O O O Si O O O O Si O Si O O O O Si O O O O O O Si Si Si Si Si O O O O O Si O O O O O O O O O Si O O O Si Si O O O Si O Si O O Si Si O O Hf Hf O O Hf O Hf O O O O Hf Hf O Hf O Hf O O Hf O O O O O Hf O Hf O O O O Hf O O O O Hf O O Hf O O Hf Hf O O Hf O Hf Hf O Hf O O O Hf O O O Hf O O O O O O Hf Hf O Y Y O O O O O O Y Zr Zr Y O Zr O O O O O O Zr O", "tags": "0101000011111101111111011001100100101110100001111000001000010100110100101212211221211221122211122111212111112212111122111222121212212212221212221111111111111111111111", "positions_angstrom": [[3.743, 9.258, 7.146], [5.65, 3.42, 10.63], [0.996, 9.025, 6.304], [3.252, 2.213, 10.791], [5.669, 6.847, 7.312], [3.729, 0.395, 7.359], [1.188, 6.043, 5.985], [9.689, 3.949, 5.753], [9.612, 9.385, 11.997], [3.497, 7.672, 11.789], [7.685, 6.62, 13.554], [8.692, 1.555, 9.178], [1.383, 8.763, 10.582], [1.776, 4.783, 10.447], [6.398, 7.084, 8.737], [6.986, 9.782, 11.294], [3.914, 10.301, 11.264], [8.667, 6.005, 14.782], [0.397, 4.358, 9.628], [9.284, 0.486, 10.36], [5.489, 6.076, 12.24], [1.685, 4.36, 11.991], [3.985, 4.706, 6.106], [9.835, 1.357, 13.034], [2.712, 0.676, 10.796], [5.349, 4.508, 5.18], [6.988, 3.467, 7.014], [8.256, 2.753, 10.192], [5.478, 8.41, 13.463], [10.188, 5.199, 8.419], [9.614, 4.097, 7.381], [1.332, 0.677, 11.784], [8.946, 6.193, 8.704], [3.477, 3.138, 6.345], [1.718, 6.399, 10.301], [4.702, 2.614, 8.426], [7.093, 5.928, 12.218], [8.434, 9.48, 10.846], [4.235, 3.162, 9.88], [4.295, 1.884, 7.042], [7.072, 3.06, 11.354], [2.595, 9.152, 5.996], [4.532, 5.652, 7.356], [8.241, 4.316, 5.048], [0.747, 9.041, 7.915], [3.21, 4.421, 9.712], [1.927, 7.496, 11.456], [8.535, 8.605, 9.5], [1.168, 7.075, 12.796], [8.18, 1.117, 6.01], [0.695, 7.567, 5.638], [9.844, 1.242, 8.019], [0.072, 10.287, 5.816], [0.232, 5.026, 5.167], [2.018, 0.351, 9.358], [2.716, 5.594, 5.581], [6.854, 4.629, 5.863], [5.634, 1.477, 6.229], [7.288, 1.22, 8.421], [6.871, 1.949, 12.501], [9.772, 1.103, 6.368], [10.219, 0.399, 11.837], [5.046, 8.304, 6.809], [3.22, 8.6, 8.539], [7.705, 6.729, 10.968], [7.86, 7.124, 9.426], [6.85, 6.189, 6.372], [1.824, 9.253, 9.109], [0.929, 5.877, 7.596], [10.278, 2.436, 5.569], [4.521, 7.193, 12.923], [7.044, 1.832, 6.924], [4.69, 9.906, 17.842], [3.797, 2.88, 21.51], [6.199, 1.025, 17.601], [2.548, 6.371, 23.096], [6.651, 4.626, 23.52], [2.368, 4.506, 19.682], [3.567, 10.009, 19.494], [1.401, 4.622, 23.523], [2.548, 2.874, 23.096], [4.927, 1.131, 19.887], [9.046, 2.873, 21.511], [2.316, 3.125, 17.547], [10.201, 1.119, 19.852], [10.46, 8.122, 21.992], [7.798, 2.874, 23.097], [4.807, 6.425, 17.82], [3.641, 2.852, 19.38], [1.404, 8.122, 23.517], [5.21, 8.126, 21.992], [6.325, 9.875, 21.707], [2.339, 0.812, 16.273], [1.446, 5.326, 13.777], [4.88, 4.614, 19.87], [1.403, 1.124, 23.519], [9.045, 6.377, 21.51], [2.396, 1.066, 19.092], [5.236, 8.116, 15.98], [6.1, 8.108, 18.096], [3.844, 4.627, 23.468], [8.74, 6.382, 19.265], [1.074, 6.37, 21.707], [10.236, 6.354, 17.883], [4.941, 8.082, 19.847], [10.231, 2.992, 17.904], [9.043, 9.89, 19.385], [10.195, 8.103, 19.795], [1.076, 2.874, 21.706], [3.795, 9.873, 21.509], [7.787, 4.411, 19.078], [10.461, 4.622, 21.993], [2.279, 6.3, 17.997], [7.841, 4.832, 15.491], [0.792, 1.268, 17.523], [4.578, 4.574, 15.938], [9.095, 1.127, 23.468], [2.547, 9.872, 23.094], [1.012, 8.018, 18.004], [8.756, 7.474, 15.524], [3.62, 6.456, 14.077], [10.461, 1.124, 21.993], [6.653, 1.124, 23.522], [7.797, 6.375, 23.095], [8.906, 2.82, 19.418], [3.845, 8.124, 23.467], [3.68, 6.233, 19.481], [3.845, 1.126, 23.462], [7.116, 9.622, 16.991], [9.092, 4.625, 23.465], [5.21, 4.625, 21.993], [10.299, 1.366, 15.729], [9.096, 8.125, 23.468], [9.045, 9.876, 21.511], [0.995, 4.662, 18.205], [6.324, 2.874, 21.708], [3.796, 6.374, 21.51], [6.654, 8.127, 23.519], [10.503, 9.86, 17.852], [1.072, 9.873, 21.707], [7.315, 2.298, 16.596], [5.213, 1.124, 21.991], [7.799, 9.874, 23.098], [6.324, 6.376, 21.705], [1.427, 1.189, 14.184], [8.31, 1.788, 14.692], [4.966, 2.733, 17.855], [1.835, 5.386, 15.78], [7.772, 1.069, 19.02], [2.401, 3.064, 14.442], [7.358, 6.558, 17.791], [7.691, 8.369, 19.427], [5.52, 0.053, 12.665], [3.758, 9.836, 15.772], [7.085, 8.558, 15.052], [6.513, 4.544, 17.191], [10.023, 5.363, 14.179], [3.517, 6.418, 16.138], [7.32, -0.158, 14.315], [7.586, 4.405, 12.098], [2.411, 8.385, 16.453], [2.363, 8.402, 19.38], [4.947, 1.121, 15.794], [10.2, 4.655, 19.862], [3.66, 2.8, 15.994], [3.243, 10.337, 14.006]]}, "run_times": ["melt and quench of 2 cells with the learned potential PET-MAD, 64 runs (166 atoms): 2,063 to 6,118 s each on 4 vCPUs (AMD EPYC, Intel Xeon).", "r²SCAN relaxation, 128 runs (166 atoms): 125 to 1,102 s each on 16 vCPUs (AMD EPYC, Intel Xeon).", "HSE06 single point, 4 runs (166 atoms): 423 to 1,475 s each on 16 vCPUs (AMD EPYC, Intel Xeon)."]}